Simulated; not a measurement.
{"formula": "La2MnRhSi4", "space_group": "Amm2", "property": "plasma frequency and Fermi velocity", "method": {"name": "r²SCAN", "program": "The DFT code and BoltzTraP2 26.3.1", "known_error": "In our tests on 28 metals, its plasma frequencies missed the measured ones by 13% in the median and were mostly too high, most of all in the magnets Fe and FeSn, at 1.7 and 2.6 times the measured."}, "notes": ["BoltzTraP2 interpolated the bands from 1343 irreducible k-points. The sums over the Fermi surface are at 300 K, without spin–orbit coupling. The plasma frequency is Drude's, unscreened. All electrons are taken to have one mean free path λ, which isn't calculated. Correlations that make electrons heavier are left out.", "These are the figures of the magnetic order that is given, and can change much with that order.", "The remaining notes are on the crystal's structure and ground state.", "r²SCAN can give a metal moments that are too large, or that the real one lacks, and can choose the wrong order."], "structure": {"cell": {"a": 4.139, "b": 4.239, "c": 17.456}, "sites": [["La", "2a", 0, 0, 0], ["La", "2b", 0.5, 0, 0.2029], ["Mn", "2a", 0, 0, 0.3501], ["Rh", "2b", 0.5, 0, 0.853], ["Si", "2a", 0, 0, 0.6362], ["Si", "2a", 0, 0, 0.7774], ["Si", "2b", 0.5, 0, 0.4256], ["Si", "2b", 0.5, 0, 0.5655]], "relaxed_in": "r²SCAN", "starting_structure": "a calculated one from the Open Quantum Materials Database"}, "values": {"plasma_frequency_eV": 1.91, "rms_fermi_velocity_1e5_m_per_s": 2.53, "resistivity_times_mean_free_path_1e-16_ohm_m2": 36.4, "lowest_plasma_frequency_eV": 1.86, "highest_plasma_frequency_eV": 1.94, "resistivity_times_mean_free_path_along_best_axis_1e-16_ohm_m2": 33.9, "resistivity_times_mean_free_path_along_worst_axis_1e-16_ohm_m2": 40.8}, "ground_state": {"method": "r²SCAN", "program": "dft", "energy_above_hull_meV_per_atom": 16, "magnetic_order": "antiferromagnetic"}, "notes_on_the_results": {"notes": ["The plasma frequency is 1.94 eV along b, 1.93 along c and 1.86 along a, with a root mean square of 1.91. On their own k-mesh, these sums have 0.42 states per eV and atom at the Fermi level.", "The resistivity times λ is 33.9 × 10⁻¹⁶ Ω m² along b, 35.3 along c and 40.8 along a, with a harmonic mean of 36.4."]}, "run_times": {"this_property": ["r²SCAN single point with band energies, 9 runs (16 atoms, 294 k-points, spin-polarised): from 51 s (bands at 77 k-points) to 2.1 min (bands at 507 k-points) on 16 vCPUs (AMD EPYC), summing to 15 min.", "BoltzTraP2, band interpolation and Boltzmann transport, 4 runs (16 atoms, 14 bands): from 4 s (77 irreducible k-points) to 11 s (1,343 irreducible k-points) on 4 vCPUs (AMD EPYC), summing to 25 s.", "Together these used 3.9 vCPU-hours."]}}